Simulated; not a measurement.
{"formula": "Ta2NbAu", "space_group": "Cmmm", "property": "electric field gradients and quadrupole couplings", "method": {"name": "r²SCAN", "program": "dft", "known_error": "These runs use's own PAW data, which differ from the ground state's."}, "notes": ["The gradients are for atoms at rest. Vzz is the tensor's principal value of largest size. A coupling is the size of eQVzz/h, for the isotope's tabulated quadrupole moment Q (Stone, IAEA, INDC(NDS)-0833, 2021).", "Spin–orbit coupling is left out, which can move the gradients at and beside Ta and Au. In our tests it moved some heavy elements' by next to nothing, and Bi's in Bi₂Se₃ by over half."], "caution": "Some of these results are doubtful; see the notes after them.", "structure": {"cell": {"a": 3.479, "b": 4.43, "c": 9.19}, "sites": [["Ta", "4k", 0, 0, 0.252], ["Nb", "2b", 0.5, 0, 0], ["Au", "2c", 0.5, 0, 0.5]], "relaxed_in": "r²SCAN", "starting_structure": "a calculated one from the Alexandria database"}, "values": {"sites": {"Ta": {"Vzz_1e21_V_per_m2": -9.38, "asymmetry": 0.05, "isotope": "181Ta", "quadrupole_coupling_size_MHz": 719, "highest_NQR_line_MHz": 154}, "Nb": {"Vzz_1e21_V_per_m2": -3.31, "asymmetry": 0.18, "isotope": "93Nb", "quadrupole_coupling_size_MHz": 25.6, "highest_NQR_line_MHz": 4.26}, "Au": {"Vzz_1e21_V_per_m2": -24.7, "asymmetry": 0.57, "Vzz_axis": "along c", "isotope": "197Au", "quadrupole_coupling_size_MHz": 327, "highest_NQR_line_MHz": 172}}}, "ground_state": {"method": "r²SCAN", "program": "dft", "energy_above_hull_meV_per_atom": 70, "magnetic_order": "none"}, "notes_on_the_results": {"notes": ["By Löwdin's projections in the DFT code, Au's d orbitals hold 9.56 electrons, and dxy + dx²−y² − (dxz + dyz)/2 − dz² is +0.06, with z along the axis of Vzz. These counts move charge from anions to cations, so they compare only between sites with like neighbours, and to about 0.03 electron. A positive imbalance makes Vzz more positive, but uneven p orbitals, which aren't counted, often outweigh it.", "The gradient at Au is less sure than the known error says. Those of linear gold(I) were 11 to 38% too small, and those of square-planar gold(III) up to 1.9 mm/s off, most of all where the measured one is near zero.", "At Ta and Nb, a coarser mesh of k-points may change the gradient by up to a quarter, or by 0.04 × 10²¹ V/m² where it is small."]}, "run_times": {"this_property": ["r²SCAN single point with electric field gradients (4 atoms, 13,872 k-points): 6.0 min on 4 vCPUs (Intel Xeon).", "r²SCAN single point with electric field gradients on a coarser k-mesh as a check (4 atoms, 5,760 k-points): 3.5 min on 4 vCPUs (Intel Xeon).", "r²SCAN single point (4 atoms, 2,888 k-points): 36 s on 4 vCPUs (Intel Xeon).", "Together these used 40 vCPU-minutes."]}}